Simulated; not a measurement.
{"formula": "LiCa2NS", "space_group": "P4/mmm", "property": "relaxed structure and formation energy", "method": {"name": "r²SCAN", "program": "dft", "known_error": "On compounds other than oxides and halides in our tests, it missed measured formation enthalpies by 0.06 eV per atom and volumes by 1.6% on average. Its competing phases and elements may have used any of our builds. Put on one zero, their energies agreed within 0.13 meV per atom in nine of ten, but about one magnetic run in fifty ended in another state."}, "notes": ["A learned potential took the relaxation's first steps, and DFT finished it. No distortion of lower symmetry was looked for, except any that an order of spins or orbitals brings, so the crystal may be unstable against one.", "The hull is built from a list of measured and predicted phases of these elements, in the same method. Most of those were relaxed by a learned potential and then loosely by DFT, which in a few left the potential's cell as it was.", "The formation energy is relative to bcc Li, fcc Ca, N₂ molecules and orthorhombic S₈.", "Our list of phases has no other structure of this formula, so none was compared.", "The gap in r²SCAN is typically 20 to 30% too narrow, by our tests."], "values": {"formation_energy_eV_per_atom": -1.415, "energy_above_hull_meV_per_atom": 35, "cohesive_energy_eV_per_atom": 4.11, "band_gap_eV": 1.38, "gap_is_direct": true, "least_direct_gap_eV": 1.38, "density_g_per_cm3": 2.52, "volume_Å3_per_atom": 17.54, "magnetic_order": "none", "dimensions_of_bonding": 3, "is_polar": false, "nearest_neighbours_Å": {"Li–N": 1.95, "Ca–N": 2.37, "Ca–S": 3.07}, "neighbours": {"Li": "2 N at 1.95 Å (180° apart)", "Ca": "2 N at 2.37 Å (180° apart), 4 Li at 3.07 Å and 4 S at 3.07 Å [CaN₂S₄ octahedron, angles 79 to 101°]", "N": "2 Li at 1.95 Å (180° apart) and 4 Ca at 2.37 Å", "S": "8 Ca at 3.07 Å"}, "shortest_distances_of_other_pairs_Å": {"Ca–Ca": 3.36, "Li–Li": 3.9}, "lowest_mixture_of_other_formulas": [{"formula": "LiCaN", "space_group": "Pnma", "share_of_atoms": 0.6, "formation_energy_eV_per_atom": -0.776, "structure_is_from": "the Materials Project"}, {"formula": "CaS", "space_group": "Fm-3m", "share_of_atoms": 0.4, "formation_energy_eV_per_atom": -2.461, "structure_is_from": "the Materials Project"}], "energy_above_that_mixture_meV_per_atom": 35}, "structure": {"cell": {"a": 4.745, "c": 3.895}, "sites": [["Li", "1a", 0, 0, 0], ["Ca", "2e", 0, 0.5, 0.5], ["N", "1b", 0, 0, 0.5], ["S", "1c", 0.5, 0.5, 0]], "relaxed_in": "r²SCAN", "before_relaxation": {"source": "a calculated one from the Alexandria database", "space_group": "P4/mmm", "cell": {"a": 4.772, "c": 3.926}, "sites": [["Li", "1a", 0, 0, 0], ["Ca", "2e", 0, 0.5, 0.5], ["N", "1b", 0, 0, 0.5], ["S", "1c", 0.5, 0.5, 0]]}}, "notes_on_the_results": {"notes": ["Through its 2 N and 4 S, Ca shares faces with 4 Ca, edges with 4 Ca, and corners with 14 Ca (Ca–N/S–Ca 114 to 180°). That count leaves out Li.", "No moments survive from a start with parallel spins.", "The band gap is direct, at Γ."]}, "run_times": {"relaxation_and_ground_state": ["The learned potential PET-MAD, first guess at the structure, which DFT may not use (5 atoms): 14 s on 4 vCPUs (AMD EPYC).", "r²SCAN single point, 2 runs (5 atoms): 5 s (96 k-points, spin-polarised) and 6 s (432 k-points) on 4 vCPUs.", "r²SCAN relaxation (5 atoms, 96 k-points, 5 steps): 8 s on 4 vCPUs (Intel Xeon).", "r²SCAN single point with band energies, 2 runs (5 atoms, 96 k-points): 4 s (bands at 88 k-points) and 4 s (bands at 16 k-points) on 4 vCPUs.", "Together these used 2.7 vCPU-minutes."]}}